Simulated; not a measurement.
{"formula": "FePd15Sn4", "space_group": "P4/mmm", "property": "plasma frequency and Fermi velocity", "method": {"name": "r²SCAN", "program": "The DFT code and BoltzTraP2 26.3.1", "known_error": "In our tests on 28 metals, its plasma frequencies missed the measured ones by 13% in the median and were mostly too high, most of all in the magnets Fe and FeSn, at 1.7 and 2.6 times the measured."}, "notes": ["BoltzTraP2 interpolated the bands from 468 irreducible k-points. The sums over the Fermi surface are at 300 K, without spin–orbit coupling. The plasma frequency is Drude's, unscreened. All electrons are taken to have one mean free path λ, which isn't calculated. Correlations that make electrons heavier are left out.", "These are the figures of the magnetic order that is given, and can change much with that order.", "The remaining notes are on the crystal's structure and ground state.", "r²SCAN puts the magnetic metals Cr, Fe and Co too low in energy beside many of their compounds, so one that has been made can seem unstable, most of all where that element is among its competing phases.", "r²SCAN can give a metal moments that are too large, or that the real one lacks, and can choose the wrong order."], "caution": "The crystal's structure or ground state is in some doubt; see the notes after the results.", "structure": {"cell": {"a": 3.984, "c": 19.79}, "sites": [["Fe", "1a", 0, 0, 0], ["Pd", "1c", 0.5, 0.5, 0], ["Pd", "2e", 0, 0.5, 0.5], ["Pd", "2h", 0.5, 0.5, 0.1957], ["Pd", "2h", 0.5, 0.5, 0.3984], ["Pd", "4i", 0, 0.5, 0.0934], ["Pd", "4i", 0, 0.5, 0.2968], ["Sn", "2g", 0, 0, 0.1947], ["Sn", "2g", 0, 0, 0.3984]], "relaxed_in": "r²SCAN", "starting_structure": "a calculated one from the Alexandria database"}, "values": {"plasma_frequency_eV": 2.42, "rms_fermi_velocity_1e5_m_per_s": 2.97, "resistivity_times_mean_free_path_1e-16_ohm_m2": 29.6, "lowest_plasma_frequency_eV": 2.0, "highest_plasma_frequency_eV": 2.61, "resistivity_times_mean_free_path_along_best_axis_1e-16_ohm_m2": 25.8, "resistivity_times_mean_free_path_along_worst_axis_1e-16_ohm_m2": 41.7, "spin_polarisation_of_current_percent": 42}, "ground_state": {"method": "r²SCAN", "program": "dft", "energy_above_hull_meV_per_atom": 11, "magnetic_order": "ferromagnetic", "kind_of_order_is_decided_in_this_method": false}, "notes_on_the_results": {"notes": ["The plasma frequency is 2.61 eV in the ab plane and 2.00 along c, with a root mean square of 2.42.", "The resistivity times λ is 25.8 × 10⁻¹⁶ Ω m² in the ab plane and 41.7 along c, with a harmonic mean of 29.6.", "The mean plasma frequency is 2.04 eV for the majority spin and 1.30 eV for the minority spin, which add in squares. In these sums the two spins have 0.14 and 0.26 states per eV and atom, with root-mean-square velocities of 4.16 and 1.99 × 10⁵ m/s. With one relaxation time, the current's spin polarisation is 42%, in favour of the majority spin.", "The remaining notes are on the crystal's structure and ground state.", "The magnetic order is undecided, since the lowest states are too close to rank with confidence."]}, "run_times": {"this_property": ["r²SCAN single point with band energies, 11 runs (20 atoms, 784 k-points, spin-polarised): from 48 s (bands at 84 k-points) to 4.1 min (bands at 234 k-points) on 16 vCPUs, summing to 22 min.", "BoltzTraP2, band interpolation and Boltzmann transport, 4 runs (20 atoms): from 4 s (28 bands, 40 irreducible k-points) to 7 s (29 bands, 468 irreducible k-points) on 4 vCPUs (Intel Xeon), summing to 21 s.", "Together these used 6.0 vCPU-hours."]}}